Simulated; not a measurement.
{"formula": "Li2Ba2TeO6", "space_group": "R-3m", "property": "refractive index and optical absorption", "method": {"name": "r²SCAN by independent particles, moved to HSE06's gap, without excitons, local fields, phonons or spin–orbit coupling", "program": "dft", "known_error": "In our tests on 54 crystals with direct gaps over 1.2 eV, it missed the refractive index measured below the gap by 3% on average, while Abbe numbers were about a quarter too high, and absorption near the edge was often only half the measured."}, "notes": ["If p, d or f levels of Te form a band edge, spin–orbit coupling mixes them, which can brighten a weak or forbidden transition, though not one that parity forbids, and can shrink the spread between polarisations.", "The remaining notes are on the crystal's structure and ground state.", "The gap in r²SCAN is typically 20 to 30% too narrow, by our tests."], "structure": {"cell": {"a": 5.789, "c": 15.433}, "sites": [["Li", "6c", 0, 0, 0.4215], ["Ba", "6c", 0, 0, 0.2321], ["Te", "3a", 0, 0, 0], ["O", "18h", 0.1548, 0.8452, 0.0744]], "relaxed_in": "r²SCAN", "starting_structure": "a calculated one from the Alexandria database"}, "values": {"refractive_index_at_long_wavelengths": 1.84, "electronic_permittivity": 3.39, "refractive_index_at_589_nm": 1.87, "refractive_index_at_589_nm_by_polarisation": {"across c": 1.85, "along c": 1.9}, "birefringence_at_long_wavelengths": 0.044, "birefringence_at_589_nm": 0.047, "abbe_number": 48, "onset_of_direct_absorption_at_1_per_μm_eV": 5.39, "onset_above_band_gap_eV": 0.73, "onset_of_direct_absorption_at_10_per_μm_eV": 6.23, "direct_absorption_at_589_nm_per_μm": 0, "efficiency_of_an_ideal_solar_cell_0.5_μm_thick_by_direct_absorption_percent": 0.0}, "ground_state": {"method": "r²SCAN", "program": "dft", "energy_above_hull_meV_per_atom": 4, "magnetic_order": "none"}, "notes_on_the_results": {"notes": ["Every transition is moved up by 1.07 eV, which makes the least direct gap 4.66 eV, as in HSE06. That is also its band gap.", "The transition across r²SCAN's least direct gap, at Γ, is forbidden or nearly so: its Kane energy 2|p|²/m is under 0.01 eV. The first transition at that point whose mean Kane energy is 1 eV or more lies 0.70 eV higher.", "Direct absorption that is under 1 per μm, but can still matter in a thick piece, begins at the least direct gap of 4.66 eV.", "Some polarisation reaches 1 per μm at 5.37 eV, and at 5.56 eV all of them do, a spread of 0.19 eV. By axis, it is first reached at 5.37 eV across c and 5.56 eV along c.", "Up to 12 eV, the mean ε₂, smoothed by 0.1 eV, has peaks of 4.5 at 9.3 eV and 4.9 at 10.7 eV.", "The onsets share the error of HSE06's gap. In our tests on crystals other than halides to which it gave 4 to 6 eV, HSE06 missed 14 measured band gaps by 0.4 eV on average, nearly always too narrow, and 28 edges of absorption by as much, either way."]}, "run_times": {"this_property": ["HSE06 single point with band energies (11 atoms, 50 k-points, bands at 2 k-points): 22 s on 16 vCPUs (Intel Xeon).", "r²SCAN single point with independent-particle optics (11 atoms, 5×5×5 k-mesh, 82 bands, k·p interpolation between the k-points): 55 s on 4 vCPUs (Intel Xeon).", "r²SCAN single point with independent-particle optics (11 atoms, 5×5×5 k-mesh, 1 k-point for the optics, 30 empty bands): 16 s on 4 vCPUs (Intel Xeon).", "Together these used 11 vCPU-minutes."]}}